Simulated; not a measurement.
{"formula": "YNiSb", "space_group": "F-43m", "property": "the gap in a hybrid made for molecules, with unscreened exchange at long range", "method": {"name": "a long-range corrected hybrid, starting from the crystal as relaxed in r²SCAN", "program": "dft", "settings": {"hybrid": "CAM-B3LYP"}, "run_in": "CAM-B3LYP", "as_run": ["The DFT code calculated the crystal as relaxed in r²SCAN, with no atom moved, in CAM-B3LYP, which has 19% exact exchange at short range and 65% at long range, with parameters fitted to molecules."], "in_general": "CAM-B3LYP (Yanai et al., 2004) and LC-ωPBE (Vydrov and Scuseria, 2006) lack a crystal's screening. Spin–orbit coupling and zero-point motion are left out. Allowing for those, in our tests CAM-B3LYP's gaps were 1 to 3 eV too wide in semiconductors and main-group oxides, and LC-ωPBE's 4 to 5, reaching 5 and 7 with partly filled d shells. CAM-B3LYP was within about 1 eV in alkali halides and alkaline-earth fluorides. The DFT code gives the levels and the moments. Our own scripts find the band edges, taking levels between the k-mesh's points from a like hybrid of shorter range."}, "notes": ["The DFT code calculated the crystal as relaxed in r²SCAN, with no atom moved, in CAM-B3LYP, which has 19% exact exchange at short range and 65% at long range, with parameters fitted to molecules."], "values": {"band_gap_by_CAM-B3LYP_in_eV": 2.53}, "structure": {"cell": {"a": 6.33}, "sites": [["Y", "4a", 0, 0, 0], ["Ni", "4c", 0.25, 0.25, 0.25], ["Sb", "4b", 0.5, 0.5, 0.5]], "relaxed_in": "r²SCAN", "starting_structure": "a measured one from the Crystallography Open Database"}, "notes_on_the_results": {"notes": ["Band gap (CAM-B3LYP): 2.53 eV, indirect, from Γ to X. The least direct gap is 3.54 eV, at Γ. r²SCAN's own gap is 0.40 eV, and its least direct gap is 1.30 eV."]}, "run_times": {"this_calculation": ["CAM-B3LYP single point (3 atoms, 6×6×6 k-mesh): 6 s on 16 vCPUs (AMD EPYC).", "The DFT code, double-range-separated hybrid single point with band energies (3 atoms, 6×6×6 k-mesh, bands at 1 k-point): 19 s on 16 vCPUs (Intel Xeon).", "Together these used 6.7 vCPU-minutes."]}}